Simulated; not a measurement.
{"property": "XPS core-level shifts at a defect", "host": "silicon", "formula": "Si", "space_group": "Fd-3m", "defect": "Y on a site of Si", "symbol": "Y_Si(+1)", "charge": 1, "series": ["Core-level shifts of Y in silicon", "Core-level shifts of the host's atoms around a guest on a site of Si in silicon"], "method": "Every value is calculated by DFT, and not measured, in the plane-wave PAW program VASP 6.6.1. The cell has 216 sites, on a lattice from r²SCAN in our DFT code, with one mean-value k-point, a cutoff of 320 eV and the PAW files Si_GW and Y_sv. The start is the lowest state of this charge in an earlier search of many sites, shapes and spins, in r²SCAN and HSE06. Its relaxation is in the meta-GGA r²SCAN, as a closed shell. That state's bonds, charges and core levels are used to choose at most three atoms, within 5.5 Å of the defect. On that structure, r²SCAN, the screened hybrid HSE06 and the GGA PBEsol give each one's binding energy as the difference of two total energies (ΔSCF), without and with a whole core hole. Its electron leaves the cell, the valence electrons relax, and the atoms and the other core electrons are held. The hole has no spin, and there is no spin–orbit coupling. Such an energy holds a constant of the PAW file, so only its shift is given, from a reference in the same supercell. Our own code aligns each cell with the perfect one by its far atoms' core levels, and takes out the potential of a charged defect's images, as Kumagai and Oba's point charges (Phys. Rev. B 89, 195205) in the crystal's calculated static permittivity. The warm-ups start from neutral atoms' density, which in a charged cell draws a harmless warning from VASP's mixer (BRMIX).", "definitions": "A positive shift is to a higher binding energy. It's that between two peaks of one sample, with one Fermi level, in the limit of few defects. A defect that moves the Fermi level also moves all the peaks together, which isn't counted. A charged defect's own potential is counted, with no screening by free carriers or by a nearby defect of the other sign. The initial-state part is from the Kohn–Sham core level in the ground state, and the screening part is the rest, which is negative where the electrons screen the hole better than at the reference. The final state is the one that an SCF with a closed shell reached, and there are no satellites, widths or intensities. Few atoms lie beside a dilute defect, so a shift doesn't show that its peak could be seen. A small v is a vacancy.", "lab_check": "This method missed its lab check, whose mark was a mean miss of 25%. On 36 shifts of a host's atom with one or two known bonds changed, r²SCAN's mean miss was 0.63 eV, or 56% of the measured shifts' mean size (59% in HSE06 and 52% in PBEsol). Of the 34 that were measured at 0.3 eV or more, it gave 33 the right sign and 1 almost no shift, but it gave the smaller shift of Si–H in silicon the wrong sign. All are lines of O, C, Si, Ge or As, so no metal's line was checked, and none was measured at a lone defect in a bulk crystal. They are of the same bond at a surface, at an interface or in a film, where its strain, screening and charge differ. Our shift was too large in 13 of the 14 where our defect was charged (mostly O–H), and too small in 15 of the 22 where it was neutral. On 6 shifts between two forms of a guest, mostly in heavily doped or implanted samples, r²SCAN's mean miss was 2.55 eV (89%), with every sign right. Most of that miss is from two shifts in SiO₂ between forms of opposite charge, which it made about 2.5 times too large.", "known_error": "In our tests in r²SCAN, a cell about twice as large moved 35 shifts at 16 charged defects by a mean 0.02 eV (1.5% of their mean size) and at most 0.08, and 12 shifts at 6 neutral ones by a mean 0.04 eV (6%) and at most 0.15, at a deep defect in silicon. A cutoff of 600 eV with harder PAW files for the light elements moved 20 shifts by a mean 0.01 eV (0.7%). Like atoms' core levels in the perfect cells differ by up to 0.04 eV, and mostly by under 0.01, so a shift of under 0.1 eV means little. Searching 47 defects again, with three times the random moves, found a state that was over 0.1 eV lower at 5 of their 154 stable charges (3%), all in oxides.", "notes": ["With one k-point, atoms that should be alike beside a deep defect in silicon can differ in their places and shifts, and the most shifted of them is the one given. ", "In our tests on a few gas molecules, the frozen core of this PAW file for Si made Si 2p shifts about 10% larger than all-electron ΔSCF's in PySCF with bonds to F or Cl, and about 20% with bonds to O."], "lines": [{"line": "Y 3d", "atom": "Y1", "which": "the defect's own Y", "neighbours_in_r²SCAN": "8 Si at 2.69 to 3.34 Å", "against": "the line of Y_Si(-1) in the same crystal", "note": "With the hole the far atoms feel only part of the charge that they do of a hole in the perfect crystal (68% in r²SCAN and 62% in PBEsol). So some charge may have fallen towards that hole, or another final state may lie close by, and this shift is less sure.", "shift_eV": {"r²SCAN": 0.51, "HSE06": 0.5, "PBEsol": 0.48}, "agreement_between_methods": "The three methods agree on the sign. They span 0.03 eV, or 6% of their mean size.", "parts_in_r²SCAN_eV": {"initial_state": 0.57, "screening": -0.06}, "alignment_and_images_included_in_r²SCAN_eV": 0.4, "reference_sites_in_r²SCAN": [{"neighbours": "7 Si at 2.78 to 3.28 Å"}]}, {"line": "Si 2p", "atom": "Si5", "which": "the Si whose bonds the defect changes most, or one of several such, which is on or near a site of its own, 2.9 Å from the nearest part of the defect", "neighbours_in_r²SCAN": "3 Si at 2.35 to 2.36 Å and 1 Y at 2.86 Å", "against": "the line of Si in the perfect crystal", "shift_eV": {"r²SCAN": -0.53, "HSE06": -0.52, "PBEsol": -0.44}, "agreement_between_methods": "The three methods agree on the sign. They span 0.09 eV, or 18% of their mean size.", "parts_in_r²SCAN_eV": {"initial_state": -0.5, "screening": -0.03}, "alignment_and_images_included_in_r²SCAN_eV": 0.21, "reference_sites_in_r²SCAN": [{"neighbours": "4 Si at 2.36 Å"}]}, {"line": "Si 2p", "atom": "Si10", "which": "of the Si at and around the defect, the one with the largest initial-state shift, which is on or near a site of its own, 3.7 Å from the nearest part of the defect", "neighbours_in_r²SCAN": "4 Si at 2.35 to 2.38 Å", "against": "the line of Si in the perfect crystal", "shift_eV": {"r²SCAN": 0.55, "HSE06": 0.58, "PBEsol": 0.5}, "agreement_between_methods": "The three methods agree on the sign. They span 0.08 eV, or 15% of their mean size.", "parts_in_r²SCAN_eV": {"initial_state": 0.6, "screening": -0.05}, "alignment_and_images_included_in_r²SCAN_eV": 0.2, "reference_sites_in_r²SCAN": [{"neighbours": "4 Si at 2.36 Å"}]}], "structure_in_r²SCAN": {"shape": "One Y lies 0.91 Å from a 4-fold site of Si, with 8 Si at 2.69 to 3.34 Å.", "largest_force_eV_per_Å": 0.03, "triplet_above_the_closed_shell_at_this_structure_and_k_point_eV": 0.42, "nearest_and_most_shifted_atoms": {"columns": "atom, x, y and z (Å from the defect's middle), and initial-state shift (eV; Si 2p and Y 3d) from its own site in the perfect crystal, or for one of the defect's own atoms from its reference", "rows": ["Y1 0.000 0.000 0.000 +0.57", "Si2 0.743 -1.835 -1.825 +0.39", "Si3 0.744 1.825 1.835 +0.39", "Si4 -2.185 1.305 -1.306 -0.46", "Si5 -2.181 -1.311 1.310 -0.50", "Si6 1.836 2.788 -0.001 +0.59", "Si7 1.836 0.000 -2.789 +0.59", "Si8 1.832 -0.012 2.796 +0.59", "Si9 1.831 -2.797 0.011 +0.59", "Si10 3.168 1.335 -1.336 +0.60", "Si11 3.164 -1.344 1.343 +0.60", "Si12 -0.958 2.720 -2.721 +0.12", "Si13 -0.960 -2.729 2.728 +0.11", "Si14 -1.034 2.839 2.851 +0.39", "Si15 -1.034 -2.852 -2.840 +0.39", "Si16 0.417 4.090 -1.375 +0.30"]}, "references": {"Y_Si(-1)": "One Si lies between the sites, with 6 Si at 2.37 to 2.88 Å and 1 Y at 2.88 Å. One Y lies 0.85 Å from a 4-fold site of Si, with 7 Si at 2.78 to 3.28 Å. A 4-fold site of Si is empty, 1.37 Å from the Si and 1.51 Å from the Y. Those two atoms are 2.88 Å apart."}, "primitive_cell_Å": ["0.0000 2.7221 -2.7221", "-2.7221 -2.7221 0.0000", "0.0000 2.7221 2.7221"], "supercell_matrix": [[-3, -6, -3], [-3, 0, 3], [-3, 0, -3]], "nearest_image_Å": 16.3}, "run_times": ["r²SCAN relaxation in VASP, with core levels and a triplet's single point, 2 runs (216 atoms): 930 to 971 s each on 16 vCPUs (AMD EPYC).", "r²SCAN relaxation of the perfect cell in VASP, with core levels and Bader charges (216 atoms): 466 s on 16 vCPUs (AMD EPYC).", "r²SCAN single point in VASP, and its Bader charges in critic2 (216 atoms): 447 s on 16 vCPUs (Intel Xeon).", "r²SCAN single points without a core hole and with each, in VASP, from a semilocal warm-up, 3 runs (216 atoms): 488 to 2,276 s each on 16 vCPUs (AMD EPYC, Intel Xeon).", "HSE06 single point without a core hole, in VASP, from a semilocal warm-up, 3 runs (216 atoms): 1,251 to 1,987 s each on 16 vCPUs (AMD EPYC).", "HSE06 single point with a core hole, in VASP, from a semilocal warm-up, 5 runs (216 atoms): 870 to 1,701 s each on 16 vCPUs (AMD EPYC, Intel Xeon).", "PBEsol single points without a core hole and with each, in VASP, from a semilocal warm-up, 3 runs (216 atoms): 297 to 1,032 s each on 16 vCPUs (AMD EPYC).", "PBEsol single point without a core hole, in VASP, from a semilocal warm-up (216 atoms): 156 s on 16 vCPUs (AMD EPYC)."]}